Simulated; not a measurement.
{"formula": "Mg2TiO4", "space_group": "Pbam", "property": "large polarons", "method": {"name": "r²SCAN, by Fröhlich's model and Feynman's solution of it, from the band masses, the Born charges and the vibrations at Γ", "program": "dft", "known_error": "In our tests on six simple semiconductors and halides, the electrons' coupling lay within 20% of the value that follows from measurements in five (listed by Devreese, arXiv:cond-mat/0004497) and was half of it in CuCl (whose measured phonon we took from memory), and holes, edges of d or f bands and compounds of Pb, Bi or Po weren't tested."}, "notes": ["Masses are in electron masses, at the polar phonons' energy from each band edge, and α is the Fröhlich coupling. The model leaves out short-range forces, which can trap a carrier whatever its α.", "The remaining notes are on the crystal's structure and ground state.", "In a wide-gap oxide of Ti, V, Nb, Ta, Mo or W, the gap in r²SCAN is typically 0 to 15% below the measured edge of absorption, by our tests."], "caution": "The crystal's structure or ground state is in some doubt; see the notes after the results.", "structure": {"cell": {"a": 5.089, "b": 9.532, "c": 2.941}, "sites": [["Mg", "4g", 0.0209, 0.2903, 0], ["Ti", "2b", 0, 0, 0.5], ["O", "4g", 0.2095, 0.0786, 0], ["O", "4h", 0.206, 0.8245, 0.5]], "relaxed_in": "r²SCAN", "starting_structure": "a calculated one from the Alexandria database"}, "values": {"electron_frohlich_coupling": 7.67, "electron_polaron_binding_meV": null, "electron_polaron_mass_m_e": null, "hole_frohlich_coupling": 3.81, "hole_polaron_binding_meV": 263, "hole_polaron_mass_m_e": 3.1, "mean_longitudinal_polar_phonon_meV": 66}, "ground_state": {"method": "r²SCAN", "program": "dft", "energy_above_hull_meV_per_atom": 67, "magnetic_order": "none"}, "notes_on_the_results": {"notes": ["ε∞ is 4.13 and ε₀ is too large to be sure of, and 1/ε∞ − 1/ε₀, as a mean over directions, is 0.233. The longitudinal polar modes that screen most lie between 21 and 94 meV. One mean stands for them only roughly.", "Electrons, at Γ: the conductivity mass is 2.4, and α uses ⟨√m⟩² = 4.3. Summed over the polar modes, α is 7.67, and with a mean phonon of 62 meV the length √(ħ/2mω) is 3.8 Å. The polaron is bound by 571 meV, and its mass is 220. With the band's anisotropy, the coupling adds to the polaron's mass, to first order, as α = 13.49 would in a round band. By direction and band, the masses run from about 0.81 to 56 or more, so one mass stands for them only roughly. The polaron's binding and mass count as no value, since so strongly coupled a carrier may well trap itself and hop, which a large polaron's model doesn't describe. Many carriers would lie further from the edge than the band was followed, so the conductivity mass and the polaron's mass are rough.", "Holes, at Γ: the conductivity mass is 1.1, and α uses ⟨√m⟩² = 1.1. Summed over the polar modes, α is 3.81, and with a mean phonon of 65 meV the length √(ħ/2mω) is 7.2 Å. The polaron is bound by 263 meV, and its mass is 3.1. With the band's anisotropy, the coupling adds to the polaron's mass, to first order, as α = 4.48 would in a round band. By direction and band, the masses run from about 0.45 to 1.9 or more, so one mass stands for them only roughly. The band is no ellipsoid, and by a rough estimate its warping could change the polaron's mass by a tenth to a fifth.", "Each band within 0.12 eV of an edge is calculated out to 0.4 Å⁻¹ from it, and interpolated smoothly between the calculated directions. The conductivity mass is from the carriers' mean squared speed in those bands, by Boltzmann's weights. Their kT is set to two fifths of the phonons' energy, so that a parabolic band's current would be carried at that energy.", "For the coupling and the range of masses, a band is taken as a parabola in each direction, which understates α and the polaron's mass where it flattens further out. Where it doesn't reach the phonons' energy, the parabola is fitted where it comes nearest to that, and is rough. In the coupling, a split-off band counts by its Boltzmann factor at 300 K, or is left out if it's over 0.04 eV away and flat in some direction. A polaron's mass is the conductivity mass times the factor that Feynman's whole solution gives for the ellipsoid that best fits its band.", "The remaining notes are on the crystal's structure and ground state.", "Another structure of this formula, one from the Materials Project in space group P4_122, lies 62 meV per atom below the crystal."]}, "run_times": {"this_property": ["r²SCAN DFPT Γ-point phonons, permittivity and Born charges with their ground state (14 atoms, 64 k-points, further k-points of its own for the field's response): 29 s on 16 vCPUs (Intel Xeon).", "r²SCAN DFPT Γ-point phonons with their ground state (14 atoms, 252 k-points): 54 s on 16 vCPUs (Intel Xeon).", "r²SCAN single point with band energies (14 atoms, 64 k-points, bands at 56 k-points): 12 s on 4 vCPUs (Intel Xeon).", "Together these used 23 vCPU-minutes."]}}